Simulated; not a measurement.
{"formula": "Ta2O5", "space_group": "Cm", "property": "elastic stiffness", "method": {"name": "r²SCAN, from the stresses under strains of about 1% with the atoms relaxed, at 0 K", "program": "dft", "known_error": "In our tests of r²SCAN on semiconductors and insulators without moments, the bulk modulus was typically 6% from the measured one (167 crystals), and the shear modulus 4%, mostly too high (57)."}, "notes": ["The constants are the independent ones, in Voigt's notation, with x along a and y in the plane of a and b.", "The first three moduli are a polycrystal's, as Hill's means of Reuss's and Voigt's bounds, and they give the sound speeds and the Debye temperature. The hydrostatic bulk modulus is a single crystal's, in the limit of zero pressure. The minimum conductivity is Cahill's estimate of what vibrations alone would carry in the same solid fully disordered, at high temperature, and isn't the crystal's.", "An elastically stable crystal can still have unstable vibrations.", "The values leave out spin–orbit coupling.", "The remaining notes are on the crystal's structure and ground state.", "In a wide-gap oxide of Ti, V, Nb, Ta, Mo or W, the gap in r²SCAN is typically 0 to 15% below the measured edge of absorption, by our tests."], "caution": "The crystal's structure or ground state is in some doubt; see the notes after the results.", "values": {"bulk_modulus_GPa": 148, "shear_modulus_GPa": 78.6, "young_modulus_GPa": 200, "poisson_ratio": 0.27, "elastically_stable": true, "elastic_constants_GPa": {"C11": 298, "C12": 105, "C13": 82.1, "C22": 253, "C23": 66.6, "C33": 290, "C44": 68.7, "C55": 84.9, "C66": 62.7, "C15": -29.0, "C25": 19.8, "C35": -37.5, "C46": 6.6}, "density_g_per_cm3": 8.2, "hydrostatic_bulk_modulus_GPa": 146, "bulk_modulus_bounds_GPa": [146, 150], "shear_modulus_bounds_GPa": [74.7, 82.4], "universal_anisotropy_index": 0.54, "bulk_over_shear_modulus": 1.89, "young_moduli_along_x_y_z_GPa": [232, 195, 246], "linear_compressibilities_along_x_y_z_per_TPa": [1.94, 2.39, 2.5], "longitudinal_sound_speed_km_per_s": 5.55, "transverse_sound_speed_km_per_s": 3.09, "mean_sound_speed_km_per_s": 3.45, "debye_temperature_K": 439, "minimum_lattice_thermal_conductivity_W_per_m_K": 1.2}, "measured": ["Measured on Ta2O5 (phase not stated): Poisson's ratio 0.23 (deposited film).", "Measured on Ta2O5 (phase not stated): Young's modulus 140 GPa (deposited film).", "Measured on Ta2O5 (amorphous): Young's modulus 140 GPa (film).", "Measured on Ta2O5 (rhombic): density 8.2 g/cm³.", "Measured on Ta2O5 (orthorhombic): density 8 g/cm³.", "Measured on Ta2O5 (phase not stated): longitudinal speed of sound 4.8 km/s (textured sputtered film, surface acoustic waves).", "Measured on Ta2O5 (phase not stated): longitudinal speed of sound 4.8 km/s (textured polycrystalline sputtered film).", "Measured on Ta2O5 (phase not stated): shear modulus 58 GPa (effective C44 of textured sputtered film, surface acoustic waves).", "Measured on Ta2O5 (phase not stated): transverse speed of sound 2.6 km/s (textured polycrystalline sputtered film).", "Measured on Ta2O5 (phase not stated): transverse speed of sound 2.6 km/s (textured sputtered film, surface acoustic waves)."], "structure": {"cell": {"a": 12.646, "b": 6.989, "c": 7.149, "beta": 121.84}, "sites": [["Ta", "2a", 0, 0, 0], ["Ta", "2a", 0.0483, 0, 0.5536], ["Ta", "2a", 0.4796, 0, 0.4523], ["Ta", "2a", 0.5438, 0, 0.0457], ["Ta", "4b", 0.2739, 0.2641, 0.0405], ["O", "2a", 0.0739, 0, 0.3191], ["O", "2a", 0.3158, 0, 0.161], ["O", "2a", 0.5091, 0, 0.7393], ["O", "2a", 0.5946, 0, 0.3662], ["O", "2a", 0.7285, 0, 0.1449], ["O", "2a", 0.8262, 0, 0.9457], ["O", "2a", 0.9562, 0, 0.7042], ["O", "4b", 0.1249, 0.208, 0.0603], ["O", "4b", 0.165, 0.1949, 0.737], ["O", "4b", 0.4238, 0.2005, 0.9943], ["O", "4b", 0.4255, 0.269, 0.3751]], "relaxed_in": "r²SCAN", "starting_structure": "a calculated one from the Materials Project"}, "ground_state": {"method": "r²SCAN", "program": "dft", "energy_above_hull_meV_per_atom": 56, "magnetic_order": "none"}, "notes_on_the_results": {"notes": ["The remaining notes are on the crystal's structure and ground state.", "The crystal lies 56 meV per atom above another structure of this formula, one built by analogy with a form of Nb₂O₅, in space group C2/c.", "Another structure of this formula, one from the Materials Project in space group C2/m, lies 42 meV per atom below the crystal."]}, "run_times": {"this_property": ["r²SCAN relaxation in a fixed cell for the elastic constants, 9 runs (21 atoms, 72 k-points): from 10 s (1 step) to 49 s (6 steps) on 16 vCPUs (AMD EPYC), summing to 4.7 min."]}}